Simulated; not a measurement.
{"formula": "Ag2Ga2TeSe3", "space_group": "C2", "property": "point defect", "of": {"defect": "Te on Se's site", "site": ["Se", "4c", 0.251, 0.2306, 0.286]}, "method": {"name": "HSE06 supercell at one k-point, with the atoms held where r²SCAN+rVV10 left them after a search in PBEsol, and corrected for its size", "program": "VASP 6.6.1, with our DFT code for the band gap and the permittivities, and pydefect 0.10.1 for the correction", "known_error": "This sort of defect wasn't checked systematically, but donors' levels deeper than 0.1 eV were 0.3 eV from measured ones on average, and anion vacancies' 0.5 eV."}, "notes": ["Charges from +2 to −2 were calculated, in a supercell of 48 atoms whose images lie 11.1 Å apart. There, at one mean-value k-point, away from Γ, VASP relaxed 13 defect structures with PBEsol, and then, with r²SCAN+rVV10, the best at each charge that the defect held. A relaxation stops, often at its first step in the second functional, once it is predicted to gain under 4 meV more in the first or 8 meV in the second, and that gain is counted. One that runs out of steps may have up to 50 meV left. The size correction (after Kumagai and Oba) uses a static permittivity of 10.8 to 11.1 by axis. Of two sites it is on the one that is lowest at a charge of 0, by 0.04 eV in PBEsol. Its other charges were started only there, and on another site its levels may differ.", "An electron that might trap itself beside it wasn't sought. Only the nearest neighbours are listed, so longer bonds may be left out.", "The remaining notes are on the crystal's structure and ground state.", "r²SCAN+rVV10 puts Cu's and Ag's filled d levels too high, so such a compound's gap is typically 0.6 to 1.1 eV too narrow, and can close."], "values": {"host_band_gap_eV": 1.37, "stable_charges": [0], "transition_levels": []}, "structure": {"cell": {"a": 12.629, "b": 6.01, "c": 6.144, "beta": 117.71}, "sites": [["Ag", "4c", 0.1343, 0, 0.8754], ["Ga", "4c", 0.1276, 0.4748, 0.3867], ["Te", "2a", 0, 0.7146, 0], ["Se", "2b", 0, 0.2561, 0.5], ["Se", "4c", 0.251, 0.2306, 0.286]], "relaxed_in": "r²SCAN+rVV10", "starting_structure": "a calculated one from the Materials Project"}, "ground_state": {"method": "r²SCAN+rVV10", "program": "our DFT code", "energy_above_hull_meV_per_atom": 12, "magnetic_order": "none"}, "notes_on_the_results": {"notes": ["VASP then ran HSE06 on two of the defect's structures and on the perfect cell, with the atoms held. Those are the states that were stable in r²SCAN or might become so, and the hybrid hasn't tested any other charge. The valence-band top is the perfect cell's highest level, moved by r²SCAN's step from its k-point to the true top, and the gap of 1.4 eV is HSE06's by our DFT code. These values leave out spin–orbit coupling, which narrows the ground state's gap by 0.07 eV.", "The defect is neutral at every Fermi level, with no level found in the gap. No positive state was found to be stable in the gap (though the crossing (+1/0) lies only 0.16 eV inside the valence band). No negative state was found to be stable in the gap.", "Counting from the valence-band top, the study from r²SCAN+rVV10's energies, in the same gap, has no level in the gap.", "At a charge of 0, it has 2 Ga at 2.59 Å and 2 Ag at 2.74 Å, where Se had 2 Ga at 2.42 Å and 2 Ag at 2.65 Å."]}, "run_times": {"this_property": ["Our DFT code, r²SCAN single point, 2 runs (8 atoms): 11 s (48 k-points) and 19 s (200 k-points) on 4 vCPUs.", "Our DFT code, r²SCAN single point with band energies, 3 runs (8 atoms): from 8 s (120 k-points, bands at 5 k-points) to 81 s (120 k-points, bands at 194 k-points) on 4 vCPUs, summing to 1.7 min.", "Our DFT code, HSE06 single point with band energies (8 atoms, 75 k-points, bands at 2 k-points): 1.7 min on 16 vCPUs (AMD EPYC).", "Our DFT code, r²SCAN DFPT Γ-point phonons, permittivity and Born charges with their ground state (8 atoms, 120 k-points, 7×7×7 k-mesh for the density and further k-points of its own for the field's response): 2.9 min on 16 vCPUs (AMD EPYC).", "pydefect, finite-size charge corrections, 13 runs: 2 to 3 s each on 4 vCPUs, summing to 27 s.", "Its runs, timed or not, include those on the perfect crystal, and the semilocal search for the defect's structures."]}}